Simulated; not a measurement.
{"formula": "NaAuPo", "space_group": "Pnma", "property": "orbital make-up of the electronic states", "method": {"name": "r²SCAN+rVV10, with Löwdin's projections of the states", "program": "our DFT code", "known_error": "In our tests on 61 crystals, our DFT code and VASP agreed within 0.05 eV on a centre and 1 point on a share nine times in ten, but another choice of orbitals often changes a share by 10 to 60% of itself, and typically moves a centre by 0.1 eV, or by 0.3 for an early metal's d and 0.7 for a metal's p."}, "notes": ["Our DFT code projects the states on free atoms' orbitals, made orthogonal by Löwdin's method, and our own script averages over energy, so counts and shares are approximate.", "A shell's centre is the mean energy of the middle 80% of its filled states, over all its element's atoms, and its marks are the means around their 10% and 90% points. Its count includes its share of the bonds, so a formally empty shell has one too.", "Energies are from the valence-band top, and states are counted down to −12 eV, or −17 for Po 6p. A shell may have gaps between its marks, so its centre is a mean and needn't be a level. Weight in a distant band can pull a mark far out, and the centre too.", "The shares of the highest filled and the lowest empty state are means over any states that are degenerate with them. Those within 0.3 eV can differ, since a flatter band nearby can outweigh that state.", "These states are calculated without spin–orbit coupling, which would split Au 5d and Po 6p, and could mix or swap the make-up of the band edges.", "The remaining notes are on the crystal's structure and ground state.", "Nearly all the compounds of Po from which the hull is built are copies of like elements' compounds, so a missing competing phase is likelier than usual.", "The ground state's two gaps alone don't show whether spin–orbit coupling has inverted the bands.", "Without spin–orbit coupling, the gap in r²SCAN+rVV10 of a compound of Pb, Bi or Po can be far wider than the real one, as it is in PbTe and Bi₂Te₃.", "With spin–orbit coupling a gap in r²SCAN+rVV10 is usually too narrow, unless the bands are inverted, so it needn't be nearer the real one than the gap without."], "caution": "Some of these results are doubtful; see the notes after them.", "values": {"filled_shells": {"Au 5d": {"electrons_per_atom": 9.7, "centre_eV": -3.6, "lower_mark_eV": -4.7, "upper_mark_eV": -2.3}, "Po 6p": {"electrons_per_atom": 4.7, "centre_eV": -1.92, "lower_mark_eV": -4.7, "upper_mark_eV": -0.5}}, "shares_within_0.3_eV_of_the_valence_band_top_percent": {"Po 6p": 52, "Au 5d": 36, "the rest": 12}, "shares_within_0.3_eV_of_the_conduction_band_bottom_percent": {"Po 6p": 13, "Au 5d": 2, "the rest": 85}, "shares_of_the_highest_filled_state_percent": {"Po 6p": 44, "Au 5d": 42, "the rest": 14}, "shares_of_the_lowest_empty_state_percent": {"Po 6p": 3, "Au 5d": 1, "the rest": 96}}, "structure": {"cell": {"a": 11.466, "b": 5.872, "c": 5.282}, "sites": [["Na", "4c", 0.0985, 0.25, 0.4835], ["Au", "4a", 0, 0, 0], ["Po", "4c", 0.3414, 0.25, 0.7701]], "relaxed_in": "r²SCAN+rVV10", "starting_structure": "a guess, made by putting other elements into another crystal's structure, with its cell estimated from like compounds, by learned potentials and a fit to DFT's volumes"}, "ground_state": {"method": "r²SCAN+rVV10", "program": "our DFT code", "energy_above_hull_meV_per_atom": 56, "magnetic_order": "none"}, "notes_on_the_results": {"notes": ["The rest of the states lies in shells that aren't named, such as most elements' outer s, or in no orbital, as between the atoms. At the conduction-band bottom it is so large that the named shells are a poor description. Most metals' empty p shells aren't projected on, so their neighbours' counts and shares take in part of that weight."]}, "run_times": {"this_property": ["Our DFT code, r²SCAN+rVV10 single point with density of states (12 atoms, 75 k-points, 550-point k-mesh for the density of states): 43 s on 16 vCPUs (Intel Xeon)."]}}